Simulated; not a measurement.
{"formula": "BaCu6Ge2S8", "space_group": "Pbcm", "property": "point defect", "of": {"defect": "N on S's site", "site": ["S", "4d", 0.4219, 0.7716, 0.25]}, "method": {"name": "r²SCAN supercell at one k-point, searched from several starting structures in PBEsol, corrected for its size, and set against HSE06's band edges", "program": "VASP 6.6.1, with our DFT code for the band edges and the permittivity, and pydefect 0.10.1 for the correction", "known_error": "Twenty-four acceptors' levels were 0.26 eV from measured ones on average, and mostly too deep, and localised holes were up to 0.8 eV too deep; formation energies were 0.5 eV off for Schottky and Frenkel pairs, nearly all in halides, and a like calculation of neutral oxygen vacancies was 0.8 eV off."}, "notes": ["Charges from +1 to −1 were calculated, in a supercell of 136 atoms whose images lie 12.2 Å apart. There, at one mean-value k-point, away from Γ, VASP relaxed eleven defect structures with PBEsol, and then, with r²SCAN, the best at each charge that the defect held. A relaxation stops, often at its first step in the second functional, once it is predicted to gain under 4 meV more in the first or 8 meV in the second, and that gain is counted. One that runs out of steps may have up to 50 meV left. The size correction (after Kumagai and Oba) uses a static permittivity of 11.2 to 12.6 by axis. Of three sites it is on the one that is lowest at a charge of −1, by 0.04 and 0.20 eV in PBEsol. Its other charges were started only there, and on another site its levels may differ. Of the five sites that S has, only three were calculated.", "N₂ is taken as no richer than at 1000 K and 1 bar, and all else is at 0 K.", "Only the nearest neighbours are listed, so longer bonds may be left out.", "The remaining notes are on the crystal's structure and ground state.", "r²SCAN puts Cu's and Ag's filled d levels too high, so such a compound's gap is typically 0.6 to 1.1 eV too narrow, and can close."], "caution": "Some of these results are doubtful; see the notes after them.", "values": {"host_band_gap_eV": 2.09, "stable_charges": [0, -1], "further_charges_may_be_stable": true, "transition_levels": [{"charges": "0/-1", "above_valence_band_eV": 0.29, "below_conduction_band_eV": 1.8}], "formation_energy_with_fermi_level_at_valence_band_top_eV": {"0": 2.81, "-1": 3.11}, "formation_energy_with_fermi_level_in_mid_gap_eV": 2.06, "growth_for_these_energies": {"favours_the_defect": "most", "chemical_potentials_from_elements_at_0_K_eV": {"N": -1.03, "S": -0.86}, "in_equilibrium_with": ["the phases into which the crystal would decompose, in its place", "elemental Cu", "elemental Ge", "N₂ gas at 1000 K and 1 bar", "solid Cu₃GeS₄ from Alexandria"]}, "unpaired_electrons": {"0": 1, "-1": 0}}, "structure": {"cell": {"a": 6.109, "b": 11.979, "c": 17.485}, "sites": [["Ba", "4d", 0.0693, 0.2281, 0.25], ["Cu", "8e", 0.0517, 0.0042, 0.6285], ["Cu", "8e", 0.4424, 0.5926, 0.5469], ["Cu", "8e", 0.4924, 0.2059, 0.1247], ["Ge", "4c", 0.0082, 0.25, 0], ["Ge", "4d", 0.4566, 0.9573, 0.25], ["S", "4d", 0.1903, 0.4962, 0.25], ["S", "4d", 0.4219, 0.7716, 0.25], ["S", "8e", 0.2251, 0.63, 0.0556], ["S", "8e", 0.2285, 0.1656, 0.584], ["S", "8e", 0.3128, 0.0269, 0.1404]], "relaxed_in": "r²SCAN", "starting_structure": "a calculated one from the Materials Project"}, "ground_state": {"method": "r²SCAN", "program": "our DFT code", "energy_above_hull_meV_per_atom": 24, "magnetic_order": "none"}, "notes_on_the_results": {"notes": ["Aligned by the mean electrostatic potential, HSE06's valence-band top lies 0.71 eV below r²SCAN's, and its conduction-band bottom 0.16 eV above r²SCAN's, whose gap is 1.22 eV with the supercell's settings. Unless it is said below, a deep level stays put while those edges move, so its depth changes by that edge's shift.", "At the level (0/−1) the hole is localised on and around one Cu (one with 1 N and 2 S neighbours). Its energy is taken from the orbital that it empties, in the distorted cell with that orbital filled, since r²SCAN would spread it out, and moves with the valence-band top from r²SCAN to HSE06. In our tests holes that spread this far over their neighbours came out 0.2 to 0.3 eV too deep in a cell of the usual size. So this acceptor may really be shallow. It isn't known whether the defect can turn positive, since no starting structure put a second hole into the first one's distortion.", "At a charge of −1, it has 1 Ge at 1.83 Å, 2 Cu at 1.91 Å and 2 Ba at 2.93 to 2.96 Å, where S had 1 Ge at 2.23 Å, 2 Cu at 2.39 Å and 2 Ba at 3.05 to 3.15 Å, and 2 Cu atoms have moved 0.9 Å towards the defect's site. At a charge of 0 the defect has the localised hole. 25% of its orbital is on one Cu, with 24% on another Cu and 17% on one N nearby. The first Cu's bond to N, of 1.91 Å, hardly changes, and its 2 bonds to S, of 2.21 to 2.89 Å, change by between −0.34 and +0.10 Å. The Cu moves 0.21 Å out of the plane of those three.", "These energies put the crystal 24 meV per atom above its competing phases of other formulas, which is within the functional's error, so it is taken as level with them, which narrows the chemical potentials' range or fixes them.", "The following capture's numbers are only for information, and aren't settled, since the carrier is loosely trapped, and in GaN such a one's emission came out 0.8 eV too low. At a charge of 0 the defect can capture an electron from the conduction-band bottom, which frees 1.80 eV. The atoms then move, by 4.9 amu^½ Å in mass-weighted distance, and give 0.23 eV to phonons, so the emission peaks at 1.57 eV. Of that relaxation, 0.04 eV is the correction for the cell's size, mostly for the ions' polarisation beyond it. The motion and its forces are only those within the cell. By the forces that set off that motion, the phonons' mean energy is 32 meV, and so the Huang–Rhys factor is 7.1. That makes the band 0.20 eV wide at half its height in the cold, and 0.27 eV at 300 K. The two states' parabolas cross 2.7 eV up, which is the classical barrier to capture without light. Any error in HSE06's gap passes into these energies."]}, "run_times": {"this_property": ["Our DFT code, r²SCAN single point (68 atoms, 8 k-points): 21 s on 16 vCPUs (AMD EPYC).", "Our DFT code, HSE06 single point with band energies (68 atoms, 4 k-points, bands at 3 k-points): 11 min on 32 vCPUs (AMD EPYC).", "Our DFT code, r²SCAN single point with band energies (68 atoms, 20 k-points, bands at 4 k-points): 33 s on 16 vCPUs (AMD EPYC).", "Our DFT code, r²SCAN DFPT Γ-point phonons, permittivity and Born charges with their ground state (68 atoms, 24 k-points, further k-points of its own for the field's response): 22 min on 16 vCPUs (AMD EPYC).", "pydefect, finite-size charge corrections, 13 runs: 2 to 5 s each on 4 vCPUs (Intel Xeon), summing to 31 s.", "Its runs, timed or not, include those on the perfect crystal, and any on an element, but not those behind its hull of competing phases."]}}